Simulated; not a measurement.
{"series": "Ions by the loss of Me from SeMeX, in the gas", "what_changes": "the ligand X", "about": "These values are gathered from the members' own records, and the series may have further members that aren't given here. A pair of members is compared in the methods that have both. The methods disagree on it if two put it in opposite orders, each by more than any stated margin, and it's otherwise too close to tell if one is within that margin. Signs are counted likewise. A percentage is null where the mean size is within the margin. Agreement between methods doesn't show that they're right.", "quantities": [{"quantity": "the threshold at 0 K of dissociative attachment, with the electron on what is lost, in eV", "methods_and_checks": ["A threshold is the least energy that an electron has to bring for the parts at rest, with no barrier or resonance calculated, and a negative one means that the step gives out energy. Single points in PySCF, in a triple-zeta basis with diffuse functions (quadruple zeta for CCSD(T)), on ωB97X-D3(BJ) structures, with a shared spin–orbit shift and, unless the value is vertical, zero-point energy. A member may never have been made. Each ion has the lowest form that any start reached. Other isomers weren't searched for, and may lie lower. Thresholds of attachment aren't checked against measurements."], "members": [{"member": "e⁻ + SeHMe → SeH + CH3⁻ (X = H)", "ωB97M-V": 2.57, "PBE0-D3(BJ)": 2.72, "r²SCAN-D4": 2.61, "B2GP-PLYP-D3(BJ)": 2.62, "CCSD(T)": 2.57}, {"member": "e⁻ + SeMe2 → SeMe + CH3⁻ (X = Me)", "ωB97M-V": 2.54, "PBE0-D3(BJ)": 2.67, "r²SCAN-D4": 2.57, "B2GP-PLYP-D3(BJ)": 2.59, "CCSD(T)": 2.56}, {"member": "e⁻ + SeMe(iPr) → Se(iPr) + CH3⁻ (X = iPr, isopropyl)", "ωB97M-V": 2.57, "PBE0-D3(BJ)": 2.7, "r²SCAN-D4": 2.59, "B2GP-PLYP-D3(BJ)": 2.62, "CCSD(T)": 2.59}, {"member": "e⁻ + SeMe(tBu) → Se(tBu) + CH3⁻ (X = tBu, tert-butyl)", "ωB97M-V": 2.59, "PBE0-D3(BJ)": 2.71, "r²SCAN-D4": 2.6, "B2GP-PLYP-D3(BJ)": 2.63, "CCSD(T)": 2.6}, {"member": "e⁻ + SeMe(CF3) → Se(CF3) + CH3⁻ (X = CF3, trifluoromethyl)", "ωB97M-V": 2.75, "PBE0-D3(BJ)": 2.87, "r²SCAN-D4": 2.77, "B2GP-PLYP-D3(BJ)": 2.79, "CCSD(T)": 2.75}, {"member": "e⁻ + SeMe(vinyl) → Se(vinyl) + CH3⁻ (X = vinyl, vinyl)", "ωB97M-V": 2.52, "PBE0-D3(BJ)": 2.64, "r²SCAN-D4": 2.52, "B2GP-PLYP-D3(BJ)": 2.6, "CCSD(T)": 2.55}, {"member": "e⁻ + SeMePh → SePh + CH3⁻ (X = Ph)", "ωB97M-V": 2.42, "PBE0-D3(BJ)": 2.54, "r²SCAN-D4": 2.44, "B2GP-PLYP-D3(BJ)": 2.53, "CCSD(T)": 2.47}, {"member": "e⁻ + SeMe(SiH3) → Se(SiH3) + CH3⁻ (X = SiH3, silyl)", "ωB97M-V": 2.56, "PBE0-D3(BJ)": 2.7, "r²SCAN-D4": 2.58, "B2GP-PLYP-D3(BJ)": 2.63, "CCSD(T)": 2.58}, {"member": "e⁻ + SeMeCl → SeCl + CH3⁻ (X = Cl)", "ωB97M-V": 2.53, "PBE0-D3(BJ)": 2.65, "r²SCAN-D4": 2.54, "B2GP-PLYP-D3(BJ)": 2.58, "CCSD(T)": 2.54}, {"member": "e⁻ + SeMeBr → SeBr + CH3⁻ (X = Br)", "ωB97M-V": 2.49, "PBE0-D3(BJ)": 2.6, "r²SCAN-D4": 2.48, "B2GP-PLYP-D3(BJ)": 2.53, "CCSD(T)": 2.49}, {"member": "e⁻ + SeMe(NCO) → Se(NCO) + CH3⁻ (X = NCO, isocyanato)", "ωB97M-V": 2.52, "PBE0-D3(BJ)": 2.65, "r²SCAN-D4": 2.53, "B2GP-PLYP-D3(BJ)": 2.58, "CCSD(T)": 2.55}, {"member": "e⁻ + SeMe(NHMe) → Se(NHMe) + CH3⁻ (X = NHMe, methylamido)", "ωB97M-V": 2.21, "PBE0-D3(BJ)": 2.29, "r²SCAN-D4": 2.16, "B2GP-PLYP-D3(BJ)": 2.23, "CCSD(T)": 2.24}, {"member": "e⁻ + SeMe(NHtBu) → Se(NHtBu) + CH3⁻ (X = NHtBu, tert-butylamido)", "ωB97M-V": 2.21, "PBE0-D3(BJ)": 2.29, "r²SCAN-D4": 2.17, "B2GP-PLYP-D3(BJ)": 2.22, "CCSD(T)": 2.24}, {"member": "e⁻ + SeMe(NEt2) → Se(NEt2) + CH3⁻ (X = NEt2, diethylamido)", "ωB97M-V": 2.15, "PBE0-D3(BJ)": 2.22, "r²SCAN-D4": 2.07, "B2GP-PLYP-D3(BJ)": 2.14, "CCSD(T)": 2.16}, {"member": "e⁻ + SeMe(NiPr2) → Se(NiPr2) + CH3⁻ (X = NiPr2, diisopropylamido)", "ωB97M-V": 2.08, "PBE0-D3(BJ)": 2.15, "r²SCAN-D4": 1.99, "B2GP-PLYP-D3(BJ)": 2.06, "CCSD(T)": 2.07}, {"member": "e⁻ + SeMe(OtBu) → Se(OtBu) + CH3⁻ (X = OtBu, tert-butoxo)", "ωB97M-V": 2.44, "PBE0-D3(BJ)": 2.55, "r²SCAN-D4": 2.43, "B2GP-PLYP-D3(BJ)": 2.47, "CCSD(T)": 2.46}, {"member": "e⁻ + SeMe(OSiMe3) → Se(OSiMe3) + CH3⁻ (X = OSiMe3, trimethylsiloxo)", "ωB97M-V": 2.5, "PBE0-D3(BJ)": 2.61, "r²SCAN-D4": 2.51, "B2GP-PLYP-D3(BJ)": 2.53, "CCSD(T)": 2.52}, {"member": "e⁻ + SeMe(SH) → Se(SH) + CH3⁻ (X = SH, sulfanyl)", "ωB97M-V": 2.33, "PBE0-D3(BJ)": 2.41, "r²SCAN-D4": 2.27, "B2GP-PLYP-D3(BJ)": 2.36, "CCSD(T)": 2.32}, {"member": "e⁻ + SeMe(SMe) → Se(SMe) + CH3⁻ (X = SMe, methanethiolato)", "ωB97M-V": 2.25, "PBE0-D3(BJ)": 2.31, "r²SCAN-D4": 2.16, "B2GP-PLYP-D3(BJ)": 2.26, "CCSD(T)": 2.24}], "agreement": {"margin": 0.05, "all methods": {"on_each_member's_sign": {"agree": 19, "disagree": 0}, "on_each_pair's_order": {"agree": 124, "disagree": 0, "too_close_to_tell": 47}}, "PBE0-D3(BJ) against ωB97M-V": {"on_each_member's_sign": {"agree": 19, "disagree": 0}, "on_each_pair's_order": {"agree": 132, "disagree": 0, "too_close_to_tell": 39}, "mean_difference": 0.108, "mean_absolute_difference_as_percent_of_the_mean_size": 4.4, "mean_absolute_difference_in_changes_between_members_as_percent_of_their_mean_size": 14.9}, "r²SCAN-D4 against ωB97M-V": {"on_each_member's_sign": {"agree": 19, "disagree": 0}, "on_each_pair's_order": {"agree": 131, "disagree": 0, "too_close_to_tell": 40}, "mean_difference": -0.0126, "mean_absolute_difference_as_percent_of_the_mean_size": 1.3, "mean_absolute_difference_in_changes_between_members_as_percent_of_their_mean_size": 23.4}, "B2GP-PLYP-D3(BJ) against ωB97M-V": {"on_each_member's_sign": {"agree": 19, "disagree": 0}, "on_each_pair's_order": {"agree": 125, "disagree": 0, "too_close_to_tell": 46}, "mean_difference": 0.0389, "mean_absolute_difference_as_percent_of_the_mean_size": 1.7, "mean_absolute_difference_in_changes_between_members_as_percent_of_their_mean_size": 17.2}, "CCSD(T) against ωB97M-V": {"on_each_member's_sign": {"agree": 19, "disagree": 0}, "on_each_pair's_order": {"agree": 127, "disagree": 0, "too_close_to_tell": 44}, "mean_difference": 0.0142, "mean_absolute_difference_as_percent_of_the_mean_size": 0.7, "mean_absolute_difference_in_changes_between_members_as_percent_of_their_mean_size": 9.4}}}, {"quantity": "the threshold at 0 K of dissociative ionisation, in eV", "methods_and_checks": ["A threshold is the least energy that an electron has to bring for the parts at rest, with no barrier or resonance calculated, and a negative one means that the step gives out energy. Single points in PySCF, in a triple-zeta basis with diffuse functions (quadruple zeta for CCSD(T)), on ωB97X-D3(BJ) structures, with a shared spin–orbit shift and, unless the value is vertical, zero-point energy. A member may never have been made. Each ion has the lowest form that any start reached. Other isomers weren't searched for, and may lie lower. The check that follows covers only the members that are marked as within it. On 16 measured thresholds of dissociative ionisation (of halomethanes, three hydrides and three carbonyls), ωB97M-V is off by a mean of 0.25 eV (2.1%), which passes the limit of 3% that was set beforehand, as do its trends."], "members": [{"member": "e⁻ + SeHMe → SeH⁺ + CH3 + 2 e⁻ (X = H)", "ωB97M-V": 12.4, "PBE0-D3(BJ)": 12.42, "r²SCAN-D4": 12.3, "B2GP-PLYP-D3(BJ)": 12.29, "CCSD(T)": 12.37}, {"member": "e⁻ + SeMe2 → SeMe⁺ + CH3 + 2 e⁻ (X = Me)", "ωB97M-V": 11.44, "PBE0-D3(BJ)": 11.41, "r²SCAN-D4": 11.25, "B2GP-PLYP-D3(BJ)": 11.36, "CCSD(T)": 11.48}, {"member": "e⁻ + SeMe(iPr) → Se(iPr)⁺ + CH3 + 2 e⁻ (X = iPr, isopropyl)", "ωB97M-V": 11.16, "PBE0-D3(BJ)": 11.08, "r²SCAN-D4": 10.92, "B2GP-PLYP-D3(BJ)": 11.06, "CCSD(T)": 11.2}, {"member": "e⁻ + SeMe(tBu) → Se(tBu)⁺ + CH3 + 2 e⁻ (X = tBu, tert-butyl)", "ωB97M-V": 11.04, "PBE0-D3(BJ)": 10.94, "r²SCAN-D4": 10.78, "B2GP-PLYP-D3(BJ)": 10.94, "CCSD(T)": 11.08}, {"member": "e⁻ + SeMe(CF3) → Se(CF3)⁺ + CH3 + 2 e⁻ (X = CF3, trifluoromethyl)", "ωB97M-V": 12.76, "PBE0-D3(BJ)": 12.67, "r²SCAN-D4": 12.52, "B2GP-PLYP-D3(BJ)": 12.67, "CCSD(T)": 12.76}, {"member": "e⁻ + SeMe(vinyl) → Se(vinyl)⁺ (rearranged) + CH3 + 2 e⁻ (X = vinyl, vinyl)", "note": "Se(vinyl)⁺ has 1 new Se–C contact at a bonding distance (2.01 Å). So this value isn't comparable with an intact ion's. The triplet of Se(vinyl)⁺ lies too close to its singlet to be sure of its spin.", "ωB97M-V": 11.13, "PBE0-D3(BJ)": 11.06, "r²SCAN-D4": 10.89, "B2GP-PLYP-D3(BJ)": 10.99, "CCSD(T)": 11.05}, {"member": "e⁻ + SeMePh → SePh⁺ + CH3 + 2 e⁻ (X = Ph)", "ωB97M-V": 10.72, "PBE0-D3(BJ)": 10.62, "r²SCAN-D4": 10.42, "B2GP-PLYP-D3(BJ)": 10.67, "CCSD(T)": 10.83}, {"member": "e⁻ + SeMe(SiH3) → Se(SiH3)⁺ + CH3 + 2 e⁻ (X = SiH3, silyl)", "ωB97M-V": 11.7, "PBE0-D3(BJ)": 11.7, "r²SCAN-D4": 11.57, "B2GP-PLYP-D3(BJ)": 11.62, "CCSD(T)": 11.72}, {"member": "e⁻ + SeMeCl → SeCl⁺ + CH3 + 2 e⁻ (X = Cl)", "ωB97M-V": 11.92, "PBE0-D3(BJ)": 11.86, "r²SCAN-D4": 11.65, "B2GP-PLYP-D3(BJ)": 11.8, "CCSD(T)": 11.93}, {"member": "e⁻ + SeMeBr → SeBr⁺ + CH3 + 2 e⁻ (X = Br)", "ωB97M-V": 11.67, "PBE0-D3(BJ)": 11.58, "r²SCAN-D4": 11.37, "B2GP-PLYP-D3(BJ)": 11.53, "CCSD(T)": 11.66}, {"member": "e⁻ + SeMe(NCO) → Se(NCO)⁺ + CH3 + 2 e⁻ (X = NCO, isocyanato)", "ωB97M-V": 11.62, "PBE0-D3(BJ)": 11.55, "r²SCAN-D4": 11.35, "B2GP-PLYP-D3(BJ)": 11.53, "CCSD(T)": 11.69}, {"member": "e⁻ + SeMe(NHMe) → Se(NHMe)⁺ + CH3 + 2 e⁻ (X = NHMe, methylamido)", "ωB97M-V": 10.36, "PBE0-D3(BJ)": 10.38, "r²SCAN-D4": 10.17, "B2GP-PLYP-D3(BJ)": 10.2, "CCSD(T)": 10.24}, {"member": "e⁻ + SeMe(NHtBu) → Se(NHtBu)⁺ + CH3 + 2 e⁻ (X = NHtBu, tert-butylamido)", "ωB97M-V": 10.04, "PBE0-D3(BJ)": 10.0, "r²SCAN-D4": 9.79, "B2GP-PLYP-D3(BJ)": 9.83, "CCSD(T)": 9.93}, {"member": "e⁻ + SeMe(NEt2) → Se(NEt2)⁺ + CH3 + 2 e⁻ (X = NEt2, diethylamido)", "ωB97M-V": 9.72, "PBE0-D3(BJ)": 9.67, "r²SCAN-D4": 9.42, "B2GP-PLYP-D3(BJ)": 9.51, "CCSD(T)": 9.6}, {"member": "e⁻ + SeMe(NiPr2) → Se(NiPr2)⁺ + CH3 + 2 e⁻ (X = NiPr2, diisopropylamido)", "ωB97M-V": 9.48, "PBE0-D3(BJ)": 9.43, "r²SCAN-D4": 9.16, "B2GP-PLYP-D3(BJ)": 9.22, "CCSD(T)": 9.33}, {"member": "e⁻ + SeMe(OtBu) → Se(OtBu)⁺ + CH3 + 2 e⁻ (X = OtBu, tert-butoxo)", "ωB97M-V": 10.71, "PBE0-D3(BJ)": 10.63, "r²SCAN-D4": 10.37, "B2GP-PLYP-D3(BJ)": 10.53, "CCSD(T)": 10.76}, {"member": "e⁻ + SeMe(OSiMe3) → Se(OSiMe3)⁺ + CH3 + 2 e⁻ (X = OSiMe3, trimethylsiloxo)", "ωB97M-V": 10.61, "PBE0-D3(BJ)": 10.5, "r²SCAN-D4": 10.29, "B2GP-PLYP-D3(BJ)": 10.47, "CCSD(T)": 10.67}, {"member": "e⁻ + SeMe(SH) → Se(SH)⁺ + CH3 + 2 e⁻ (X = SH, sulfanyl)", "note": "The methods disagree on the spin of Se(SH)⁺: the singlet is lower in ωB97M-V, by up to 0.02 eV. The relaxed Se(SH)⁺ is taken as the triplet in every method.", "ωB97M-V": 11.46, "PBE0-D3(BJ)": 11.4, "r²SCAN-D4": 11.18, "B2GP-PLYP-D3(BJ)": 11.34, "CCSD(T)": 11.48}, {"member": "e⁻ + SeMe(SMe) → Se(SMe)⁺ + CH3 + 2 e⁻ (X = SMe, methanethiolato)", "note": "In the reference determinant of CCSD(T), Se(SMe)⁺ is a mixture of spins (⟨S²⟩ is 0.41, against 0.00 for a pure singlet), which makes CCSD(T) less sure.", "ωB97M-V": 10.8, "PBE0-D3(BJ)": 10.77, "r²SCAN-D4": 10.54, "B2GP-PLYP-D3(BJ)": 10.66, "CCSD(T)": 10.73}], "agreement": {"margin": 0.05, "all methods": {"on_each_member's_sign": {"agree": 19, "disagree": 0}, "on_each_pair's_order": {"agree": 162, "disagree": 1, "too_close_to_tell": 8}}, "PBE0-D3(BJ) against ωB97M-V": {"on_each_member's_sign": {"agree": 19, "disagree": 0}, "on_each_pair's_order": {"agree": 166, "disagree": 0, "too_close_to_tell": 5}, "mean_difference": -0.0563, "mean_absolute_difference_as_percent_of_the_mean_size": 0.5, "mean_absolute_difference_in_changes_between_members_as_percent_of_their_mean_size": 4.5}, "r²SCAN-D4 against ωB97M-V": {"on_each_member's_sign": {"agree": 19, "disagree": 0}, "on_each_pair's_order": {"agree": 166, "disagree": 0, "too_close_to_tell": 5}, "mean_difference": -0.253, "mean_absolute_difference_as_percent_of_the_mean_size": 2.3, "mean_absolute_difference_in_changes_between_members_as_percent_of_their_mean_size": 7.0}, "B2GP-PLYP-D3(BJ) against ωB97M-V": {"on_each_member's_sign": {"agree": 19, "disagree": 0}, "on_each_pair's_order": {"agree": 164, "disagree": 0, "too_close_to_tell": 7}, "mean_difference": -0.133, "mean_absolute_difference_as_percent_of_the_mean_size": 1.2, "mean_absolute_difference_in_changes_between_members_as_percent_of_their_mean_size": 6.0}, "CCSD(T) against ωB97M-V": {"on_each_member's_sign": {"agree": 19, "disagree": 0}, "on_each_pair's_order": {"agree": 162, "disagree": 1, "too_close_to_tell": 8}, "mean_difference": -0.0121, "mean_absolute_difference_as_percent_of_the_mean_size": 0.5, "mean_absolute_difference_in_changes_between_members_as_percent_of_their_mean_size": 8.7}}}, {"quantity": "the threshold at 0 K of dissociative attachment, with the electron on what remains, in eV", "methods_and_checks": ["A threshold is the least energy that an electron has to bring for the parts at rest, with no barrier or resonance calculated, and a negative one means that the step gives out energy. Single points in PySCF, in a triple-zeta basis with diffuse functions (quadruple zeta for CCSD(T)), on ωB97X-D3(BJ) structures, with a shared spin–orbit shift and, unless the value is vertical, zero-point energy. A member may never have been made. Each ion has the lowest form that any start reached. Other isomers weren't searched for, and may lie lower. Thresholds of attachment aren't checked against measurements."], "members": [{"member": "e⁻ + SeHMe → SeH⁻ + CH3 (X = H)", "ωB97M-V": 0.55, "PBE0-D3(BJ)": 0.56, "r²SCAN-D4": 0.37, "B2GP-PLYP-D3(BJ)": 0.51, "CCSD(T)": 0.5}, {"member": "e⁻ + SeMe2 → SeMe⁻ + CH3 (X = Me)", "ωB97M-V": 0.94, "PBE0-D3(BJ)": 0.96, "r²SCAN-D4": 0.78, "B2GP-PLYP-D3(BJ)": 0.89, "CCSD(T)": 0.89}, {"member": "e⁻ + SeMe(iPr) → Se(iPr)⁻ + CH3 (X = iPr, isopropyl)", "ωB97M-V": 0.81, "PBE0-D3(BJ)": 0.84, "r²SCAN-D4": 0.64, "B2GP-PLYP-D3(BJ)": 0.76, "CCSD(T)": 0.75}, {"member": "e⁻ + SeMe(tBu) → Se(tBu)⁻ + CH3 (X = tBu, tert-butyl)", "ωB97M-V": 0.79, "PBE0-D3(BJ)": 0.82, "r²SCAN-D4": 0.61, "B2GP-PLYP-D3(BJ)": 0.73, "CCSD(T)": 0.71}, {"member": "e⁻ + SeMe(CF3) → Se(CF3)⁻ + CH3 (X = CF3, trifluoromethyl)", "ωB97M-V": -0.1, "PBE0-D3(BJ)": -0.06, "r²SCAN-D4": -0.25, "B2GP-PLYP-D3(BJ)": -0.16, "CCSD(T)": -0.15}, {"member": "e⁻ + SeMe(vinyl) → Se(vinyl)⁻ + CH3 (X = vinyl, vinyl)", "ωB97M-V": 0.57, "PBE0-D3(BJ)": 0.57, "r²SCAN-D4": 0.37, "B2GP-PLYP-D3(BJ)": 0.51, "CCSD(T)": 0.52}, {"member": "e⁻ + SeMePh → SePh⁻ + CH3 (X = Ph)", "ωB97M-V": 0.31, "PBE0-D3(BJ)": 0.31, "r²SCAN-D4": 0.11, "B2GP-PLYP-D3(BJ)": 0.24, "CCSD(T)": 0.26}, {"member": "e⁻ + SeMe(SiH3) → Se(SiH3)⁻ + CH3 (X = SiH3, silyl)", "ωB97M-V": 0.02, "PBE0-D3(BJ)": 0.02, "r²SCAN-D4": -0.19, "B2GP-PLYP-D3(BJ)": -0.01, "CCSD(T)": -0.04}, {"member": "e⁻ + SeMeCl → SeCl⁻ + CH3 (X = Cl)", "ωB97M-V": 0.19, "PBE0-D3(BJ)": 0.24, "r²SCAN-D4": 0.08, "B2GP-PLYP-D3(BJ)": 0.16, "CCSD(T)": 0.16}, {"member": "e⁻ + SeMeBr → SeBr⁻ + CH3 (X = Br)", "ωB97M-V": 0.13, "PBE0-D3(BJ)": 0.17, "r²SCAN-D4": 0.01, "B2GP-PLYP-D3(BJ)": 0.1, "CCSD(T)": 0.08}, {"member": "e⁻ + SeMe(NCO) → Se(NCO)⁻ + CH3 (X = NCO, isocyanato)", "ωB97M-V": 0.03, "PBE0-D3(BJ)": 0.06, "r²SCAN-D4": -0.05, "B2GP-PLYP-D3(BJ)": -0.03, "CCSD(T)": -0.03}, {"member": "e⁻ + SeMe(NHMe) → Se(NHMe)⁻ + CH3 (X = NHMe, methylamido)", "ωB97M-V": 0.93, "PBE0-D3(BJ)": 0.96, "r²SCAN-D4": 0.76, "B2GP-PLYP-D3(BJ)": 0.88, "CCSD(T)": 0.86}, {"member": "e⁻ + SeMe(NHtBu) → Se(NHtBu)⁻ + CH3 (X = NHtBu, tert-butylamido)", "ωB97M-V": 0.9, "PBE0-D3(BJ)": 0.94, "r²SCAN-D4": 0.74, "B2GP-PLYP-D3(BJ)": 0.86, "CCSD(T)": 0.83}, {"member": "e⁻ + SeMe(NEt2) → Se(NEt2)⁻ + CH3 (X = NEt2, diethylamido)", "ωB97M-V": 0.73, "PBE0-D3(BJ)": 0.76, "r²SCAN-D4": 0.55, "B2GP-PLYP-D3(BJ)": 0.67, "CCSD(T)": 0.65}, {"member": "e⁻ + SeMe(NiPr2) → Se(NiPr2)⁻ + CH3 (X = NiPr2, diisopropylamido)", "ωB97M-V": 0.83, "PBE0-D3(BJ)": 0.86, "r²SCAN-D4": 0.66, "B2GP-PLYP-D3(BJ)": 0.79, "CCSD(T)": 0.76}, {"member": "e⁻ + SeMe(OtBu) → Se(OtBu)⁻ + CH3 (X = OtBu, tert-butoxo)", "ωB97M-V": 0.72, "PBE0-D3(BJ)": 0.77, "r²SCAN-D4": 0.6, "B2GP-PLYP-D3(BJ)": 0.69, "CCSD(T)": 0.68}, {"member": "e⁻ + SeMe(OSiMe3) → Se(OSiMe3)⁻ + CH3 (X = OSiMe3, trimethylsiloxo)", "ωB97M-V": 0.54, "PBE0-D3(BJ)": 0.61, "r²SCAN-D4": 0.43, "B2GP-PLYP-D3(BJ)": 0.51, "CCSD(T)": 0.48}, {"member": "e⁻ + SeMe(SH) → Se(SH)⁻ + CH3 (X = SH, sulfanyl)", "ωB97M-V": 0.46, "PBE0-D3(BJ)": 0.48, "r²SCAN-D4": 0.31, "B2GP-PLYP-D3(BJ)": 0.41, "CCSD(T)": 0.4}, {"member": "e⁻ + SeMe(SMe) → Se(SMe)⁻ + CH3 (X = SMe, methanethiolato)", "ωB97M-V": 0.49, "PBE0-D3(BJ)": 0.52, "r²SCAN-D4": 0.34, "B2GP-PLYP-D3(BJ)": 0.44, "CCSD(T)": 0.42}], "agreement": {"margin": 0.05, "all methods": {"on_each_member's_sign": {"agree": 16, "disagree": 0, "too_close_to_tell": 3}, "on_each_pair's_order": {"agree": 153, "disagree": 0, "too_close_to_tell": 18}}, "PBE0-D3(BJ) against ωB97M-V": {"on_each_member's_sign": {"agree": 17, "disagree": 0, "too_close_to_tell": 2}, "on_each_pair's_order": {"agree": 155, "disagree": 0, "too_close_to_tell": 16}, "mean_difference": 0.0289, "mean_absolute_difference_as_percent_of_the_mean_size": 5.5, "mean_absolute_difference_in_changes_between_members_as_percent_of_their_mean_size": 5.2}, "r²SCAN-D4 against ωB97M-V": {"on_each_member's_sign": {"agree": 16, "disagree": 0, "too_close_to_tell": 3}, "on_each_pair's_order": {"agree": 153, "disagree": 0, "too_close_to_tell": 18}, "mean_difference": -0.156, "mean_absolute_difference_as_percent_of_the_mean_size": 29.6, "mean_absolute_difference_in_changes_between_members_as_percent_of_their_mean_size": 10.3}, "B2GP-PLYP-D3(BJ) against ωB97M-V": {"on_each_member's_sign": {"agree": 17, "disagree": 0, "too_close_to_tell": 2}, "on_each_pair's_order": {"agree": 157, "disagree": 0, "too_close_to_tell": 14}, "mean_difference": -0.0468, "mean_absolute_difference_as_percent_of_the_mean_size": 8.9, "mean_absolute_difference_in_changes_between_members_as_percent_of_their_mean_size": 3.8}, "CCSD(T) against ωB97M-V": {"on_each_member's_sign": {"agree": 17, "disagree": 0, "too_close_to_tell": 2}, "on_each_pair's_order": {"agree": 157, "disagree": 0, "too_close_to_tell": 14}, "mean_difference": -0.0584, "mean_absolute_difference_as_percent_of_the_mean_size": 11.1, "mean_absolute_difference_in_changes_between_members_as_percent_of_their_mean_size": 3.8}}}]}